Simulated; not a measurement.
{"formula": "PuGeOSe2", "space_group": "P2_1/m", "property": "relaxed structure and formation energy", "method": {"name": "r²SCAN", "program": "dft", "known_error": "On compounds of Pa to Cm in our tests, with or without rVV10, it missed over 50 measured formation enthalpies by 0.07 to 0.08 eV per atom and 147 volumes by 2.2% on average. Its competing phases and elements may have used any of our builds."}, "notes": ["A learned potential took the relaxation's first steps, and DFT finished it. No distortion of lower symmetry was looked for, except any that an order of spins or orbitals brings, so the crystal may be unstable against one.", "In our tests the cohesive energies of Th to Cm missed by up to 1 eV per atom.", "The density takes Pu's mass number as 244.", "The states at the Fermi level are averaged over about 0.1 eV.", "A label such as Se1 counts that element's sites, in the structure's order.", "Our list of phases has no other structure of this formula, so none was compared.", "A partly filled 5f shell has several states in r²SCAN, and a calculation can end in one that is up to 0.1 eV per atom above the lowest, with another gap and another ranking of the magnetic orders. An order of the 5f electrons can distort a crystal far more here than it really does: in our tests it strained a cubic one by 3.5%.", "The moments on plutonium are the spins alone, without the orbital moment, which opposes the spin and is usually as large or larger. The real moments on plutonium, and their order, may be quite different, or they may vanish. With five 5f electrons plutonium's real moment is about 1 μB at most, and with six it is zero, so a larger spin here doesn't mean a larger real moment.", "Plutonium has no stable isotope, so this crystal is radioactive.", "r²SCAN puts the filled 5f levels of plutonium too high and the empty ones too low, which can close a gap, and then makes its magnetic order unreliable.", "r²SCAN can give a metal moments that are too large, or that the real one lacks, and can choose the wrong order."], "caution": "Some of these results are doubtful; see the notes after them.", "values": {"formation_energy_eV_per_atom": -1.668, "energy_above_hull_meV_per_atom": 24, "cohesive_energy_eV_per_atom": 4.67, "band_gap_eV": 0.0, "states_at_fermi_level_per_eV_per_atom": 0.71, "unenhanced_sommerfeld_coefficient_mJ_per_K2_per_mol_of_atoms": 1.68, "density_g_per_cm3": 8.11, "volume_Å3_per_atom": 20.1, "magnetic_order": "ferromagnetic", "kind_of_order_is_decided_in_this_method": false, "net_moment_μB_per_formula_unit": 4.39, "formation_energy_with_spin_orbit_eV_per_atom": -1.674, "band_gap_with_spin_orbit_eV": 0.0, "states_at_fermi_level_with_spin_orbit_per_eV_per_atom": 0.75, "dimensions_of_bonding": 3, "is_polar": false, "nearest_neighbours_Å": {"Pu–O": 2.31, "Ge–Se": 2.6}, "neighbours": {"Pu": "4 O (3 at 2.31 and 1 at 2.36 Å) and 4 Se (2 at 3.04 and 2 at 3.09 Å) [2 more Se at 3.88 to 3.90 Å]", "Ge": "6 Se (3 at 2.60, 1 at 2.89 and 2 at 2.91 Å)", "O": "4 Pu (3 at 2.31 and 1 at 2.36 Å)", "Se1": "1 Ge at 2.60 Å and 4 Pu (2 at 3.04 and 2 at 3.09 Å)", "Se2": "5 Ge (2 at 2.60, 1 at 2.89 and 2 at 2.91 Å)"}, "shortest_distances_of_other_pairs_Å": {"Pu–Pu": 3.69, "Ge–Ge": 3.83}, "lowest_mixture_of_other_formulas": [{"formula": "PuOSe", "space_group": "P4/nmm", "share_of_atoms": 0.6, "formation_energy_eV_per_atom": -2.662, "structure_is_by_analogy": true}, {"formula": "GeSe2", "space_group": "P2_1/c", "share_of_atoms": 0.3, "formation_energy_eV_per_atom": -0.317, "structure_is_from": "the Materials Project"}, {"formula": "Ge", "share_of_atoms": 0.1}], "energy_above_that_mixture_meV_per_atom": 24}, "structure": {"cell": {"a": 3.912, "b": 3.872, "c": 13.268, "beta": 90.22}, "sites": [["Pu", "2e", 0.2379, 0.25, 0.0955], ["Ge", "2e", 0.2835, 0.25, 0.6067], ["O", "2e", 0.7441, 0.25, 0.9997], ["Se", "2e", 0.2501, 0.25, 0.8028], ["Se", "2e", 0.2722, 0.25, 0.389]], "relaxed_in": "r²SCAN", "before_relaxation": {"source": "a calculated one from the Alexandria database", "space_group": "P4/nmm", "origin_choice": 2, "cell": {"a": 3.883, "c": 13.342}, "sites": [["Pu", "2c", 0.25, 0.25, 0.0937], ["Ge", "2c", 0.25, 0.25, 0.601], ["O", "2a", 0.75, 0.25, 0], ["Se", "2c", 0.25, 0.25, 0.3896], ["Se", "2c", 0.25, 0.25, 0.8016]]}}, "notes_on_the_results": {"notes": ["The values with spin–orbit coupling rest on a further run, with no atom moved and the spins started along c. All the others leave it out. With Pa to Cm we haven't tested the coupling's effect on the formation energy against measurement, and it can differ much between functionals and between programs. The coupling's change in the states at the Fermi level is only rough, above all near a band's edge, since its tetrahedra aren't corrected for the bands' curvature.", "The hull is built from a list of measured and predicted phases of these elements, in the same method. Most of those were relaxed by a learned potential and then loosely by DFT, which in a few left the potential's cell as it was. Where a further search of such a phase's structure and magnetic order ended lower and lowers the hull, that result counts.", "The crystal's relaxation began in space group P4/nmm with 10 atoms in the primitive cell, and didn't keep that symmetry.", "Through its 4 O and 4 Se, Pu shares faces with 4 Pu, edges with 4 Pu, and corners with 4 Pu and 4 Ge. Through its 6 Se, Ge shares edges with 8 Ge, and corners with 4 Pu and 4 Ge (Ge–Se–Ge 173°).", "The formation energy is relative to distorted δ-Pu (not its usual form, antiferromagnetic in r²SCAN, unlike the real metal), diamond Ge, O₂ molecules and trigonal Se.", "The magnetic order is undecided, since an order that lay near or below parallel spins in rougher runs has no final run on this structure."]}, "run_times": {"relaxation_and_ground_state": ["The learned potential PET-OMat, first guess at the structure, which DFT may not use (10 atoms): 8 s on 4 vCPUs (AMD EPYC).", "r²SCAN single point, 9 runs (10 atoms, spin-polarised): from 34 s (50 k-points) to 4.1 min (128 k-points, light settings) on 4 vCPUs (Intel Xeon), summing to 18 min.", "r²SCAN single point, 9 runs (spin-polarised): from 31 s (20 atoms, 100 k-points, light settings) to 7.5 min (40 atoms, 64 k-points, light settings) on 16 vCPUs (Intel Xeon), summing to 19 min.", "r²SCAN relaxation, 13 runs (spin-polarised): from 49 s (10 atoms, 196 k-points, 4 steps) to 60 min (40 atoms, 60 k-points, 17 steps) on 16 vCPUs, summing to 3.0 h.", "r²SCAN single point with band energies (10 atoms, 462 k-points, bands at 316 k-points, spin-polarised): 2.9 min on 16 vCPUs (Intel Xeon).", "r²SCAN single point with density of states (10 atoms, 96 k-points, 768-point k-mesh for the density of states, spin-polarised): 54 s on 16 vCPUs (Intel Xeon).", "r²SCAN+SOC single point with density of states (10 atoms, 96 k-points, 768-point k-mesh for the density of states): 10 min on 16 vCPUs (Intel Xeon).", "Together these used 57 vCPU-hours."]}}